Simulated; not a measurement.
{"formula": "MnFe3Co4", "space_group": "Im-3m", "property": "magnetic ground state among collinear orders", "method": {"name": "r²SCAN", "program": "dft", "known_error": "On metals of V to Ni other than oxides and halides in our tests, it told rightly whether a magnet has a net moment or is an antiferromagnet in 82 of 96, made strong magnets' net moments 14% too large on average, and gave moments to 13 of 22 that have no magnetic order. Its competing phases and elements may have used one too. Put on one zero, their energies agreed within 0.13 meV per atom in nine of ten, but about one magnetic run in fifty ended in another state."}, "notes": ["The moments are spins alone, and a site's is that within a sphere whose radius is about 0.4 of its atom's shortest bond.", "The polarisation is averaged over about 0.1 eV.", "Moments that are too large can reverse the polarisation's sign, as they do in iron.", "In our tests r²SCAN made most magnetic metals' net moments too large, a few by over half. A weak moment can be several times too large, and even a large one may not be real."], "caution": "Some of these results are doubtful; see the notes after them.", "structure": {"cell": {"a": 5.688}, "sites": [["Mn", "2a", 0, 0, 0], ["Fe", "6b", 0, 0.5, 0.5], ["Co", "8c", 0.25, 0.25, 0.25]], "relaxed_in": "r²SCAN", "starting_structure": "a calculated one, made by putting other elements into a structure from the Materials Project or the Crystallography Open Database and relaxing it with the learned potential PET-OMat"}, "values": {"magnetic_order": "ferromagnetic", "kind_of_order_is_decided_in_this_method": true, "net_moment_μB_per_formula_unit": 18.88, "magnetisation_T": 2.39, "site_moments_μB": {"Mn": 3.3, "Fe": 3.05, "Co": 1.84}, "spin_polarisation_at_fermi_level_percent": 63, "list_of_orders": [{"order": "parallel spins", "energy_meV_per_magnetic_atom": 0}, {"order": "Fe and Co opposed to Mn (spins opposed in all of the Co–Mn pairs at 2.46 Å, none of the Co–Fe pairs at 2.46 Å and all of the Fe–Mn pairs at 2.84 Å)", "energy_meV_per_magnetic_atom": 196}, {"order": "parallel spins on Mn, Fe and Co with the smaller Fe opposed (0.9 to 3.1 μB on Fe)", "energy_meV_per_magnetic_atom": 232}]}, "ground_state": {"method": "r²SCAN", "program": "dft", "energy_above_hull_meV_per_atom": 0}, "notes_on_the_results": {"notes": ["By their coarse meshes of k-points, the list's energies can be several meV off.", "This is the lowest state found from 11 collinear starts. The list's distances and energies, per Mn or Fe or Co atom, are from rougher runs with fewer k-points, on the structure relaxed from parallel spins. With the two compared states relaxed and with the full k-points, the best other state lies 198 meV per Mn or Fe or Co atom higher. The list leaves out further states, from +257 up."]}}